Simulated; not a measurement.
{"formula": "AgSeS2O8", "space_group": "C2/m", "property": "vacancy", "of": {"defect": "S vacancy", "charge": 0}, "method": {"name": "r²SCAN+rVV10 supercell, relaxed in a fixed cell", "program": "dft", "known_error": "In 25 pure metals the vacancy's energy was 0.3 eV from the measured one on average and up to 1.1 eV off, and five vacancies other than O's in compounds with a gap were 0.2 to 1.1 eV too low; no alloy or metallic compound was checked, and of magnetic compounds only two oxides, whose O vacancies were 0.3 and 0.9 eV too high."}, "notes": ["Only the neutral defect was calculated, though in a crystal with a gap a charged one may cost less.", "The remaining notes are on the crystal's structure and ground state.", "Where the moments lie on non-metals, the gap in r²SCAN+rVV10 can be far narrower than a hybrid functional's.", "r²SCAN+rVV10 can choose the wrong magnetic order, or give one to a crystal that really has none."], "caution": "The crystal's structure or ground state is in some doubt; see the notes after the results.", "structure": {"cell": {"a": 8.766, "b": 5.104, "c": 7.324, "beta": 100.25}, "sites": [["Ag", "2a", 0, 0, 0], ["Se", "2c", 0, 0, 0.5], ["S", "4i", 0.3748, 0, 0.263], ["O", "4i", 0.2907, 0, 0.0751], ["O", "4i", 0.2886, 0, 0.4125], ["O", "8j", 0.0148, 0.2608, 0.7162]], "relaxed_in": "r²SCAN+rVV10", "starting_structure": "a calculated one from the Alexandria database"}, "values": {"formation_energy_with_its_atom_put_in_its_element_eV": null, "element_as": null, "change_of_net_moment_muB": null}, "ground_state": {"method": "r²SCAN+rVV10", "program": "dft", "energy_above_hull_meV_per_atom": 111, "magnetic_order": "antiferromagnetic"}, "notes_on_the_results": {"notes": ["Its energy isn't settled. Of the 61 atoms over 5.1 Å away, it moves 44 by more than the 0.5 Å that is allowed. The largest such move is O's 1.89 Å, so the supercell may be too small for it, or the crystal unstable. The crystal itself has a lower form, into which the defect lets it relax. With the atom put back, the supercell of 96 atoms relaxes to 45 meV per atom under the crystal, or 4.35 eV in all. There Ag has moved furthest, by 2.10 Å, and to within 0.1 Å the space group is P1. It changes the moments of atoms over 5.1 Å away by up to 0.3 μB, so the supercell has left the crystal's magnetic state. In a supercell of 96 atoms that repeats every 11.0 Å, the calculation gave 1.97 eV for the vacancy, against orthorhombic S₈ (space group Fddd). The vacancy is set against the supercell relaxed without it, which lies 4.35 eV under the undistorted crystal. The cell's net moment changed by 2.00 μB. A lone vacancy's energy in this crystal may be very different, so nothing here counts as a value. A learned potential (PET-OMat) finds the crystal itself ready to distort, as DFT does, so DFT started from the undistorted crystal. There was no general search for other minima, and one may be lower. Nine further starting structures for DFT had a new bond or two between the vacancy's anions, or one anion moved into the empty site. Those gave no clearly lower form.", "The remaining notes are on the crystal's structure and ground state.", "The crystal's relaxation moved far from the starting structure.", "The crystal's strongest bonds, judged by their lengths, formed layers before its relaxation, and now form a three-dimensional network."]}, "run_times": {"this_property": ["The learned potential PET-OMat, relaxations of a supercell with a vacancy (95 atoms, 1 defect position): 4.0 min on 16 vCPUs (Intel Xeon).", "r²SCAN+rVV10 relaxation in a fixed cell, 15 runs (8 k-points, spin-polarised): from 95 s (95 atoms, 7 steps) to 30 min (95 atoms, 54 steps) on 16 vCPUs, summing to 2.8 h.", "r²SCAN+rVV10 single point, 13 runs (spin-polarised): from 13 s (24 atoms, 32 k-points) to 7.0 min (95 atoms, 36 k-points) on 16 vCPUs, summing to 26 min.", "r²SCAN+rVV10 relaxation in a fixed cell, unconverged (95 atoms, 8 k-points, spin-polarised, 60 steps): 18 min on 16 vCPUs (AMD EPYC).", "Together these used 57 vCPU-hours.", "Its runs, timed or not, include those on the perfect crystal, but not any shared ones behind its element's energy."]}}